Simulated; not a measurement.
{"formula": "Gd5Si4", "space_group": "Pnma", "property": "relaxed structure and formation energy", "method": {"name": "r²SCAN", "program": "dft", "known_error": "On alloys and other crystals with few anions or none in our tests, it missed measured formation enthalpies by 0.05 eV per atom and volumes by 1.5% on average. Its competing phases and elements may have used any of our builds. Put on one zero, their energies agreed within 0.13 meV per atom in nine of ten, but about one magnetic run in fifty ended in another state."}, "notes": ["A learned potential took the relaxation's first steps, and DFT finished it. No distortion of lower symmetry was looked for, except any that an order of spins or orbitals brings, so the crystal may be unstable against one.", "The hull is built from a list of measured and predicted phases of these elements, in the same method. Most of those were relaxed by a learned potential and then loosely by DFT, which in a few left the potential's cell as it was.", "The states at the Fermi level are averaged over about 0.1 eV.", "A label such as Gd1 counts that element's sites, in the structure's order.", "The formation energy is relative to ferromagnetic hcp Gd and diamond Si.", "Our list of phases has no other structure of this formula, so none was compared.", "r²SCAN can choose the wrong magnetic order in a metal."], "values": {"formation_energy_eV_per_atom": -0.817, "energy_above_hull_meV_per_atom": 0, "cohesive_energy_eV_per_atom": 5.13, "band_gap_eV": 0.0, "states_at_fermi_level_per_eV_per_atom": 0.35, "unenhanced_sommerfeld_coefficient_mJ_per_K2_per_mol_of_atoms": 0.81, "density_g_per_cm3": 6.91, "volume_Å3_per_atom": 24.01, "magnetic_order": "ferromagnetic", "kind_of_order_is_decided_in_this_method": true, "net_moment_μB_per_formula_unit": 38.0, "dimensions_of_bonding": 3, "is_polar": false, "nearest_neighbours_Å": {"Si–Si": 2.45, "Gd–Si": 2.9}, "neighbours": {"Gd1": "6 Si at 2.98 to 3.32 Å and 8 Gd at 3.42 to 3.60 Å", "Gd2": "7 Si (6 at 3.07 to 3.15 and 1 at 3.83 Å) and 8 Gd at 3.52 to 4.03 Å", "Gd3": "6 Si at 2.90 to 3.05 Å and 9 Gd at 3.42 to 4.03 Å", "Si1": "1 Si at 2.45 Å and 8 Gd at 2.98 to 3.32 Å", "Si2": "1 Si at 2.45 Å and 8 Gd at 2.98 to 3.15 Å", "Si3": "1 Si at 2.45 Å and 8 Gd (7 at 2.90 to 3.15 and 1 at 3.83 Å)"}, "lowest_mixture_of_other_formulas": [{"formula": "GdSi", "space_group": "Cmcm", "share_of_atoms": 0.556, "formation_energy_eV_per_atom": -0.85, "structure_is_by_analogy": true}, {"formula": "Gd5Si3", "space_group": "I4/mcm", "share_of_atoms": 0.444, "formation_energy_eV_per_atom": -0.737, "structure_is_by_analogy": true}], "energy_above_that_mixture_meV_per_atom": -17}, "measured": ["Measured at an unlisted temperature: a = 7.474 Å, b = 14.753 Å and c = 7.742 Å (Svitlyk et al., Journal of the American Chemical Society, 2009; COD 4103916). The relaxed volume is 1.2% larger. In the measured cell, the relaxed fractional coordinates put every atom within 0.06 Å of its measured place.", "The measured Curie temperature is 335 K (quoted by Nazih et al., arXiv:cond-mat/0301540, 2003).", "Measured: density 7.062 g/cm³ (X-ray).", "Measured: saturation moment per atom 4.02 μB (orthorhombic).", "Measured: volume 23.71 Å³/atom (293 K, diffraction).", "Measured: volume 23.73 Å³/atom (298 K, diffraction).", "Measured: volume 23.65 Å³/atom (diffraction)."], "structure": {"cell": {"a": 7.553, "b": 14.767, "c": 7.749}, "sites": [["Gd", "4c", 0.1386, 0.25, 0.008], ["Gd", "8d", 0.0339, 0.5983, 0.6837], ["Gd", "8d", 0.186, 0.6223, 0.1798], ["Si", "4c", 0.0189, 0.25, 0.5961], ["Si", "4c", 0.2518, 0.25, 0.3763], ["Si", "8d", 0.1382, 0.041, 0.9748]], "relaxed_in": "r²SCAN", "before_relaxation": {"source": "a measured one from the Crystallography Open Database", "space_group": "Pnma", "cell": {"a": 7.474, "b": 14.753, "c": 7.742}, "sites": [["Gd", "4c", 0.1444, 0.25, 0.0111], ["Gd", "8d", 0.0288, 0.5972, 0.6826], ["Gd", "8d", 0.1835, 0.6224, 0.1796], ["Si", "4c", 0.0214, 0.25, 0.5996], ["Si", "4c", 0.259, 0.25, 0.3753], ["Si", "8d", 0.144, 0.04, 0.9723]]}}, "notes_on_the_results": {"notes": ["The GdSi in the mixture lies 12 meV per atom below a measured form, which is in space group Pnma (COD 9007791).", "The Gd₅Si₃ in the mixture lies 9 meV per atom below a measured form, which is in space group P6_3/mcm (COD 1533596).", "The relaxed crystal is itself among the listed phases, one from the Materials Project, and the Materials Project or the COD lists a sample in its space group."]}, "run_times": {"relaxation_and_ground_state": ["The learned potential PET-OMat, first guess at the structure, which DFT may not use (36 atoms): 15 s on 4 vCPUs (AMD EPYC).", "r²SCAN single point, 22 runs (spin-polarised): from 26 s (36 atoms, 18 k-points) to 2.9 min (36 atoms, 72 k-points, light settings) on 16 vCPUs (AMD EPYC), summing to 28 min.", "r²SCAN relaxation, 2 runs (36 atoms, 48 k-points, spin-polarised, 5 steps): 83 s to 2.0 min each on 16 vCPUs (AMD EPYC).", "r²SCAN single point with band energies, 5 runs (36 atoms, 120 k-points, spin-polarised): from 77 s (bands at 8 k-points) to 2.8 min (bands at 86 k-points) on 16 vCPUs (AMD EPYC), summing to 9.7 min.", "Together these used 11 vCPU-hours."]}}